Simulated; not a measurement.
{"formula": "Zr2AgZn", "space_group": "P4/mmm", "property": "Bader charges", "method": {"name": "r²SCAN, with Bader's analysis of the density", "program": "our DFT code", "known_error": "In our tests on over 100 crystals, our DFT code's and VASP's mean charges of an element differed by 0.01 e in the median, and by about 0.3 e at most, in perchlorates, where our DFT code's match a calculation with all the electrons."}, "notes": ["A Bader charge is not an oxidation state: in a salt it's usually smaller, and in an alloy it also counts how the atoms share the space.", "Our own script averages the atoms' charges, and gives any maximum of the density on a bond between two like atoms of a non-metal or metalloid to those atoms.", "Electrons between the atoms, as in an electride, count as an atom's unless the density has a maximum there."], "values": {"mean_charges_e": {"Zr": 1.08, "Ag": -1.07, "Zn": -1.1}, "mean_basin_volumes_Å3": {"Zr": 16.9, "Ag": 22.9, "Zn": 19.6}}, "structure": {"cell": {"a": 3.107, "c": 7.899}, "sites": [["Zr", "2g", 0, 0, 0.2638], ["Ag", "1c", 0.5, 0.5, 0], ["Zn", "1d", 0.5, 0.5, 0.5]], "relaxed_in": "r²SCAN", "starting_structure": "a calculated one from the Alexandria database"}, "ground_state": {"method": "r²SCAN", "program": "our DFT code", "energy_above_hull_meV_per_atom": 83, "magnetic_order": "none"}, "run_times": {"this_property": ["Our DFT code, r²SCAN single point with Bader charges (4 atoms, 2,700 k-points): 17 s on 4 vCPUs (AMD EPYC)."]}}